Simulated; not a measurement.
{"formula": "EuRh3C", "space_group": "Pm-3m", "property": "altermagnetism and spin splitting", "method": {"name": "r²SCAN", "program": "dft", "known_error": "Its classing of a given order agreed with a second analysis for all 137 antiferromagnets in our tests, so it is as sure as the calculated order and structure."}, "notes": ["The remaining notes are on the crystal's structure and ground state.", "r²SCAN puts Eu's filled 4f levels too high, which narrows the gap of a compound of divalent Eu or closes it, and its volume can be 5% too small. It also binds trivalent Eu too weakly, by about 0.6 eV for each Eu atom beyond its usual error, in our test against measurement.", "r²SCAN can choose the wrong magnetic order in a metal."], "structure": {"cell": {"a": 4.184}, "sites": [["Eu", "1a", 0, 0, 0], ["Rh", "3c", 0, 0.5, 0.5], ["C", "1b", 0.5, 0.5, 0.5]], "relaxed_in": "r²SCAN", "starting_structure": "a calculated one from the Materials Project"}, "values": {"is_altermagnet": false, "largest_spin_moment_within_a_sphere_μB": 6.47}, "ground_state": {"method": "r²SCAN", "program": "dft", "energy_above_hull_meV_per_atom": 24, "magnetic_order": "antiferromagnetic"}, "notes_on_the_results": {"notes": ["In the calculated order, spins are opposed in 2/3 of the Eu–Eu pairs at 4.18 Å and in 2/3 at 5.92 Å. The real crystal's pattern can be another.", "It isn't an altermagnet, since a translation takes one spin's atoms to the other's, which makes the two spins' bands the same at every k-point. None of the orders that were searched is one."]}}